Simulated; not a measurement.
{"formula": "Ba2ScGaO5", "space_group": "Imma", "property": "quasiparticle band gap", "method": {"name": "G₀W₀ from r²SCAN, without phonons or spin–orbit coupling, but for the values that name the coupling", "program": "dft", "known_error": "In our tests on 25 oxides such as SnO₂, CaO and LaAlO₃, G₀W₀ from r²SCAN missed 12 measured band gaps by 0.4 eV on average, either way, and lay 0.3 above 13 edges of absorption."}, "notes": ["For the gap with spin–orbit coupling, each band edge is moved as the coupling moves it in r²SCAN.", "Excitons absorb light below this gap: by some tens of meV in a covalent semiconductor, by up to several tenths of an eV in an oxide, and by 1 to 4 eV where molecular ions or separate groups, such as NO₂⁻ or VO₄³⁻, hold them.", "The DFT code gives the quasiparticle levels, and our own scripts extrapolate them in plane waves and k-points and interpolate them onto a denser mesh of k-points.", "Coordinates of k are in the reciprocal axes of the conventional cell."], "caution": "Some of these results are doubtful; see the notes after them.", "values": {"band_gap_eV": 4.92, "gap_type": "direct, or nearly so", "valence_top_at": "Γ", "conduction_bottom_at": "Γ", "least_direct_gap_eV": 4.92, "numerical_error_eV": 0.09, "quasiparticle_weight_at_valence_top": 0.76, "quasiparticle_weight_at_conduction_bottom": 0.84, "gap_between_the_same_states_in_r²SCAN_eV": 3.4, "gap_between_the_same_states_with_bare_exchange_eV": 12.5, "band_gap_with_spin_orbit_eV": 4.92, "least_direct_gap_with_spin_orbit_eV": 4.92}, "structure": {"cell": {"a": 5.903, "b": 15.39, "c": 6.053}, "sites": [["Ba", "8h", 0, 0.1185, 0.5038], ["Sc", "4a", 0, 0, 0], ["Ga", "4e", 0, 0.25, 0.0629], ["O", "4c", 0.25, 0.25, 0.25], ["O", "8g", 0.25, 0.0099, 0.25], ["O", "8h", 0, 0.1426, 0.9369]], "relaxed_in": "r²SCAN", "starting_structure": "a guess, made by putting other elements into another crystal's structure, and relaxing or resizing it with learned potentials"}, "ground_state": {"method": "r²SCAN", "program": "dft", "energy_above_hull_meV_per_atom": 11, "band_gap_eV": 3.4, "magnetic_order": "none"}, "notes_on_the_results": {"notes": ["Other k-points, in another valley or along a flat band, lie so near an edge in energy that whether the gap is direct is too close to tell. Taken at face value, the valence band is about as high at the zone-boundary point k = (0, 1, 0) as at Γ.", "On 27 k-points, with the screening and the empty bands cut off at 100 eV, G₀W₀'s gap is an unconverged 4.39 eV. Extrapolating the mesh, from 9 and 27 points, changes that by 0.00 eV. Extrapolating the basis, by runs with harder PAW files and cutoffs of up to 260 eV on a coarser mesh, and by a remainder that is fitted to higher cutoffs in small cells, changes it by +0.53 eV. An edge lies between the mesh's points, where the correction is interpolated. The numerical error is about ±0.09 eV, mostly from the basis.", "Spin–orbit coupling changes r²SCAN's gap by under 0.02 eV.", "The remaining notes are on the crystal's structure and ground state.", "The crystal lies 11 meV per atom above another structure of this formula, one from our own calculations in space group Cmcm."]}, "run_times": {"this_property": ["G₀W₀@r²SCAN quasiparticle energies with their ground state, 4 runs (18 atoms): from 19 s (4 k-points, 698 bands, 100 eV screening cutoff) to 83 s (4 k-points, 1,405 bands, 165 eV screening cutoff) on 4 vCPUs (AMD EPYC), summing to 2.9 min.", "G₀W₀@r²SCAN quasiparticle energies with their ground state, 2 runs (18 atoms): 23 s (3×3×3 k-mesh, 698 bands, 100 eV screening cutoff) and 71 s (4 k-points, 2,699 bands, 260 eV screening cutoff) on 16 vCPUs (AMD EPYC).", "r²SCAN single point with band energies (18 atoms, 32 k-points, bands at 7 k-points): 11 s on 4 vCPUs (AMD EPYC).", "r²SCAN+SOC single point with band energies (18 atoms, 32 k-points, with a search for the band edges over many further k-points): 21 s on 16 vCPUs (AMD EPYC).", "Together these used 43 vCPU-minutes."]}}